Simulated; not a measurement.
{"formula": "Ba3CoSb2O9", "space_group": "P6_3/mmc", "property": "refractive index and optical absorption", "method": {"name": "r²SCAN+U by independent particles, moved to HSE06's gap, without excitons, local fields, phonons or spin–orbit coupling", "program": "dft", "known_error": "We have no test on magnets, and in our tests on 54 other crystals with direct gaps over 1.2 eV, it missed the refractive index measured below the gap by 3% on average."}, "notes": ["In a magnet one shift for all transitions is crude, and those within an ion's own shell, which colour many such crystals, are missing. If p, d or f levels of Sb form a band edge, spin–orbit coupling mixes them, which can brighten a weak or forbidden transition, though not one that parity forbids, and can shrink the spread between polarisations.", "The onsets share the error of HSE06's gap. In our tests on 44 magnetic insulators of 3d metals, HSE06 missed the measured gap, mostly an edge of absorption, by 0.7 eV on average, and was usually too wide.", "The remaining notes are on the crystal's structure and ground state.", "In our tests on oxides, the gap in r²SCAN with a U missed measured ones by 0.5 eV on average, and was about as often too wide as too narrow.", "r²SCAN+U can choose the wrong magnetic order, or give one to a crystal that really has none."], "caution": "Some of these results are doubtful; see the notes after them.", "values": {"refractive_index_at_long_wavelengths": 1.96, "electronic_permittivity": 3.85, "refractive_index_at_589_nm": 2.0, "refractive_index_at_589_nm_by_polarisation": {"across c": 2.0, "along c": 2.01}, "birefringence_at_long_wavelengths": 0.009, "birefringence_at_589_nm": 0.01, "abbe_number": 35, "onset_of_direct_absorption_at_1_per_μm_eV": 4.48, "onset_above_band_gap_eV": 0.9, "onset_of_direct_absorption_at_10_per_μm_eV": 5.08, "direct_absorption_at_589_nm_per_μm": 0, "efficiency_of_an_ideal_solar_cell_0.5_μm_thick_by_direct_absorption_percent": 0.0}, "structure": {"cell": {"a": 5.868, "c": 14.514}, "sites": [["Ba", "2b", 0, 0, 0.25], ["Ba", "4f", "1/3", "2/3", 0.0877], ["Co", "2a", 0, 0, 0], ["Sb", "4f", "1/3", "2/3", 0.6518], ["O", "6h", 0.5186, 0.0372, 0.25], ["O", "12k", 0.1696, 0.3392, 0.5844]], "relaxed_in": "r²SCAN+U (U = 2.3 eV on Co)", "starting_structure": "a measured one from the Crystallography Open Database"}, "ground_state": {"method": "r²SCAN+U", "program": "dft", "energy_above_hull_meV_per_atom": 0, "magnetic_order": "antiferromagnetic"}, "notes_on_the_results": {"notes": ["Every transition is moved up by 0.74 eV, which makes the least direct gap 3.62 eV, as in HSE06. The band gap in HSE06 is 3.58 eV, and without phonons nothing is absorbed between the two.", "The transition across r²SCAN+U's least direct gap is forbidden or nearly so: its Kane energy 2|p|²/m is under 0.01 eV. The first transition at that point whose mean Kane energy is 1 eV or more lies 1.01 eV higher.", "Direct absorption that is under 1 per μm, but can still matter in a thick piece, begins at the least direct gap of 3.62 eV.", "Some polarisation reaches 1 per μm at 4.41 eV, and at 4.82 eV all of them do, a spread of 0.40 eV. By axis, it is first reached at 4.43 eV across c and 4.82 eV along c. In between, the strongest absorption falls back to 1.5 per μm, at 4.59 eV.", "Up to 11 eV, the mean ε₂, smoothed, has peaks of 2.2 at 6.2 eV and 5.2 at 8.9 eV.", "The order of its spins splits polarisations that the given structure makes alike, so the spread of the onsets is unsure, and the birefringence may owe something to that order."]}, "run_times": {"this_property": ["HSE06 single point with band energies (60 atoms, 6 k-points, bands at 1 k-point, spin-polarised): 78 s on 32 vCPUs (AMD EPYC).", "r²SCAN+U single point with independent-particle optics (60 atoms, 72 k-points, 262 empty bands, spin-polarised): 2.3 h on 32 vCPUs (AMD EPYC).", "r²SCAN+U single point with independent-particle optics (60 atoms, 72 k-points, 1 k-point for the optics, 174 empty bands, spin-polarised): 5.2 min on 16 vCPUs (AMD EPYC).", "Together these used 74 vCPU-hours."]}}